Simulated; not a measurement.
{"formula": "BaPdPtSb2", "space_group": "I4/mmm", "property": "optical response and colour of a metal", "method": {"name": "r²SCAN+rVV10", "program": "dft", "known_error": "In our tests on 21 metals, its reflectance near 633 nm missed the measured one by 4 percentage points in the median, but by 19 to 28 in copper, TiN and AuAl₂, and in an earlier test by 38 in VN."}, "notes": ["The spectrum is that of independent particles, without local fields or spin–orbit coupling. The free electrons' damping isn't calculated, but taken as 0.1 eV. The transitions between bands are smeared by 0.1 eV, and their lifetimes, which would smooth peaks and dips, are left out.", "A reflectance is a flat surface's at normal incidence, and the colour is that of its mirror reflection in daylight. They and ε are means over polarisations. The film is free-standing and has that mean ε, and the sunlight is AM1.5G. The sphere is far smaller than the wavelength, and a value for a range is a mean over photon energy.", "The lowest plasmon is taken as the first energy at which ε₁ rises through zero with an ε₂ under 2, or under 5 if that zero is sharp. The strongest peak of energy loss can lie far higher. Over 8 eV ε₁ often grazes zero, so the plasmon can be many eV wide, and another zero could have counted. Its energy hasn't been tested against measurement."], "structure": {"cell": {"a": 4.718, "c": 21.84}, "sites": [["Ba", "4e", 0, 0, 0.1216], ["Pd", "4c", 0, 0.5, 0], ["Pt", "4e", 0, 0, 0.3081], ["Sb", "4d", 0, 0.5, 0.25], ["Sb", "4e", 0, 0, 0.4314]], "relaxed_in": "r²SCAN+rVV10", "starting_structure": "a calculated one, made by putting other elements into a structure from the Materials Project or the Crystallography Open Database and relaxing it with the learned potential PET-OMat"}, "values": {"unscreened_plasma_energy_of_free_electrons_eV": 3.78, "least_unscreened_plasma_energy_over_polarisations_eV": 2.49, "polarisation_of_plasmon_and_onset": "across c", "lowest_plasmon_eV": 12.3, "interband_onset_eV": null, "reflectance_percent": {"450 nm": 43, "550 nm": 47, "633 nm": 44, "650 nm": 44}, "permittivity_at_633_nm": {"ε1": 1.8, "ε2": 13}, "interband_ε2": {"0.5 eV": 36, "0.75 eV": 25, "1 eV": 20, "1.25 eV": 16, "1.5 eV": 17, "2 eV": 13, "3 eV": 8.7, "5 eV": 6.7}, "colour_CIELAB": {"L*": 73, "a*": -2, "b*": 4, "C*": 4}, "sunlight_absorbed_by_an_opaque_piece_percent": 47, "daylight_through_a_10_nm_film_percent": 34, "width_of_hyperbolic_range_eV": 0.0, "absorption_of_a_small_sphere_in_water_um2_per_um3": {"400 to 700 nm": 21, "700 to 1350 nm": 8.6}, "mean_interband_ε2_from_800_to_2500_nm": 21}, "ground_state": {"method": "r²SCAN+rVV10", "program": "dft", "energy_above_hull_meV_per_atom": 11, "magnetic_order": "none"}, "notes_on_the_results": {"notes": ["The free electrons' plasma energy is 3.78 eV (4.3 across c and 2.5 along c). The plasmon is given for light polarised across c, where the crystal conducts best. That polarisation's ε₁ first rises through zero at 1.72 eV, but with an ε₂ of 12 that is too damped to count as a plasmon. The lowest zero that is sharp, or has little loss, is the plasmon at 12.30 eV.", "For light polarised across c, the ε₂ of the transitions between bands is already over 1 at 0.3 eV, the lowest energy that is looked at, so no onset is given. A clear window, in which it stays under 1 just above the plasmon, is looked for only where the plasmon lies under 5 eV.", "The absorption of a small sphere of it in water has no strong, clear peak between 0.5 and 5 eV, but rises to 56 μm² per μm³ by 5 eV. The sphere's plasmon needs ε₁ near −3.5 and a small ε₂.", "From 5.71 eV to 6.19 eV, ε₁ is negative for one polarisation and positive for another, and that is the widest of several such stretches. But to count as hyperbolic it has to be larger in size than ε₂ in both, and no such range is 0.05 eV wide. Within that stretch it comes nearest at 5.96 eV, where ε is 1.7 + 7.4i across c and −1.3 + 6.1i along c."]}, "run_times": {"this_property": ["r²SCAN+rVV10 single point with independent-particle optics (10 atoms, 243 k-points, 175 bands, k·p interpolation between the k-points): 96 s on 4 vCPUs (AMD EPYC)."]}}